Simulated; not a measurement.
{"formula": "CsSi", "space_group": "I4_1/acd", "property": "electric field gradients and quadrupole couplings", "method": {"name": "r²SCAN", "program": "dft", "known_error": "In our tests on 74 crystals, 83 quadrupole couplings of various elements lay typically 10% from the measured ones, and within 25% four times in five, though small ones can be far off."}, "notes": ["The gradients are for atoms at rest. Vzz is the tensor's principal value of largest size. A coupling is the size of eQVzz/h, for the isotope's tabulated quadrupole moment Q (Stone, IAEA, INDC(NDS)-0833, 2021). A site's number counts its element's sites in the structure's order.", "The remaining notes are on the crystal's structure and ground state.", "A real form can lie above another if it is made at high pressure or temperature. DFT can also misrank two forms, as r²SCAN puts rutile above anatase, and hcp Co above bcc.", "The gap in r²SCAN is typically 20 to 30% too narrow, by our tests."], "caution": "The crystal's structure or ground state is in some doubt; see the notes after the results.", "structure": {"origin_choice": 2, "cell": {"a": 11.415, "c": 18.572}, "sites": [["Cs", "16e", 0.141, 0, 0.25], ["Cs", "16f", 0.1203, 0.3703, 0.125], ["Si", "32g", 0.0564, 0.1601, 0.4207]], "relaxed_in": "r²SCAN", "starting_structure": "a calculated one from the Materials Project"}, "values": {"sites": {"Cs1": {"Vzz_1e21_V_per_m2": -9.8, "asymmetry": 0.64, "Vzz_axis": "towards a neighbouring Si", "isotope": "133Cs", "quadrupole_coupling_size_MHz": 0.813, "highest_NQR_line_MHz": 0.167}, "Cs2": {"Vzz_1e21_V_per_m2": 10.8, "asymmetry": 0.49, "Vzz_axis": "at right angles to c (towards a neighbouring Cs)", "isotope": "133Cs", "quadrupole_coupling_size_MHz": 0.893, "highest_NQR_line_MHz": 0.187}, "Si": {"Vzz_1e21_V_per_m2": -1.15, "asymmetry": 0.72}}}, "ground_state": {"method": "r²SCAN", "program": "dft", "energy_above_hull_meV_per_atom": 13, "magnetic_order": "none"}, "notes_on_the_results": {"notes": ["The remaining notes are on the crystal's structure and ground state.", "The crystal lies 13 meV per atom above another structure of this formula, a measured one (COD 8102923) in space group P-43n."]}, "run_times": {"this_property": ["r²SCAN single point with electric field gradients (32 atoms, 32 k-points): 12 s on 16 vCPUs (AMD EPYC)."]}}